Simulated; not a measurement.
{"formula": "CuInO2", "space_group": "R-3m", "property": "relaxed structure and ground state", "method": {"name": "r²SCAN", "program": "dft", "in_general": "The crystal is relaxed with density functional theory in a plane-wave PAW code, using r²SCAN, a meta-GGA functional, with spin. DFT starts from a learned potential's guess (PET-MAD or PET-OMat) where that lies near the starting structure, and from the starting structure too where the guess goes far. A few collinear magnetic orders are tried wherever a moment survives, and the relaxation keeps the starting symmetry unless such an order lowers it. All this is at 0 K, for perfectly ordered crystals, without zero-point energy, spin–orbit coupling, a Hubbard U or long-range dispersion forces.", "caveats": ["r²SCAN binds monovalent Cu in oxides too weakly against divalent Cu and the metal, by about 0.1 eV for each Cu atom in our test against measurement. So it makes Cu₂O unstable against CuO and Cu, though the real one is stable."]}, "notes": ["r²SCAN binds monovalent Cu in oxides too weakly against divalent Cu and the metal, by about 0.1 eV for each Cu atom in our test against measurement. So it makes Cu₂O unstable against CuO and Cu, though the real one is stable."], "values": {"volume_Å3_per_atom": 13.67, "density_g_per_cm3": 6.39, "formation_energy_eV_per_atom": -1.329, "cohesive_energy_eV_per_atom": 4.32, "band_gap_eV": 0.68, "least_direct_gap_eV": 1.18, "magnetic_order": "none"}, "structure": {"cell": {"a": 3.307, "c": 17.317}, "sites": [["Cu", "3a", 0, 0, 0], ["In", "3b", 0, 0, 0.5], ["O", "6c", 0, 0, 0.1056]], "relaxed_in": "r²SCAN", "starting_structure": "a measured one from the Crystallography Open Database", "before_relaxation": {"space_group": "R-3m", "cell": {"a": 3.292, "c": 17.388}, "sites": [["Cu", "3a", 0, 0, 0], ["In", "3b", 0, 0, 0.5], ["O", "6c", 0, 0, 0.1061]]}}, "measured": ["Measured at an unlisted temperature: a = 3.292 Å and c = 17.388 Å (Shimode et al., Journal of Solid State Chemistry 151, 16, 2000; COD 1521924). The relaxed volume is 0.5% larger. In the measured cell, the relaxed fractional coordinates put every atom within 0.01 Å of its measured place."], "notes_on_the_results": {"notes": ["Relaxed CuInO₂: space group R-3m, 4 atoms in the primitive cell, 13.67 Å³ per atom, 6.39 g/cm³", "Neighbours: Cu has 2 O at 1.83 Å (180° apart). In has 6 O at 2.18 Å [InO₆ octahedron, angles 81 to 99°]. O has 1 Cu at 1.83 Å and 3 In at 2.18 Å. The shortest Cu–Cu distance is 3.31 Å, In–In 3.31 Å and Cu–In 3.46 Å.", "Formation energy: −1.329 eV per atom, from fcc Cu (space group Fm-3m), tetragonal In (space group I4/mmm) and O₂ molecules.", "Magnetism: no moments. No lower state came from starting with parallel or opposed spins.", "Band gap (r²SCAN): 0.68 eV, indirect, from a point near k = (0.28, 0.37, 0.87) to Γ. The least direct gap is 1.18 eV, at Γ. Here k is in the reciprocal axes of the conventional cell."]}, "run_times": {"this_calculation": ["r²SCAN single point, 4 runs: from 2 s (4 atoms, 256 k-points, light settings) to 12 s (8 atoms, 128 k-points, spin-polarised, light settings) on 4 vCPUs, summing to 27 s.", "r²SCAN relaxation (4 atoms, 432 k-points, 5 steps): 41 s on 4 vCPUs (Intel Xeon).", "r²SCAN single point with band energies, 2 runs (4 atoms, 500 k-points): 4 s (bands at 27 k-points) and 27 s (bands at 214 k-points) on 4 vCPUs (Intel Xeon).", "Together these used 6.6 vCPU-minutes."]}}